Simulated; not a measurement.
{"formula": "Bi2Ti2O7", "space_group": "C2/m", "property": "band gap", "method": {"name": "HSE06, without phonons or spin–orbit coupling, but for the values that name the coupling", "program": "dft", "known_error": "In our tests on 25 oxides of early transition metals to which it gave 2 to 4 eV, HSE06 missed the measured gap, mostly an edge of absorption, by 0.4 eV on average, and was usually too wide."}, "notes": ["The change that spin–orbit coupling makes to the gap is from HSE06 made self-consistent with it.", "Coordinates of k are in the reciprocal axes of the conventional cell."], "structure": {"cell": {"a": 7.599, "b": 8.202, "c": 5.18, "beta": 96.19}, "sites": [["Bi", "4g", 0, 0.2845, 0], ["Ti", "4i", 0.2391, 0, 0.4595], ["O", "2c", 0, 0, 0.5], ["O", "4i", 0.3922, 0, 0.7719], ["O", "8j", 0.2254, 0.3278, 0.7408]], "relaxed_in": "r²SCAN", "starting_structure": "a calculated one from the Alexandria database"}, "values": {"band_gap_eV": 3.86, "gap_type": "direct", "valence_top_at": "zone-boundary point k = (0, 0, 0.5)", "conduction_bottom_at": "zone-boundary point k = (0, 0, 0.5)", "least_direct_gap_eV": 3.86, "band_gap_with_spin_orbit_eV": 3.44, "least_direct_gap_with_spin_orbit_eV": 3.44}, "measured": ["Measured on Bi2Ti2O7 (Fd-3m): band gap 3.0 eV.", "Measured on Bi2Ti2O7 (Fd-3m): band gap 2.9 eV (powder)."], "ground_state": {"method": "r²SCAN", "program": "dft", "energy_above_hull_meV_per_atom": 47, "band_gap_eV": 3.11, "band_gap_with_spin_orbit_eV": 2.79, "magnetic_order": "none"}, "notes_on_the_results": {"notes": ["The remaining notes are on the crystal's structure and ground state.", "Another structure of this formula, one from the Materials Project in space group Pna2_1, lies 29 meV per atom below the crystal."]}, "run_times": {"this_property": ["HSE06 single point with band energies, 2 runs (11 atoms): 12 s (24 k-points, bands at 1 k-point) and 26 s (36 k-points, bands at 4 k-points) on 16 vCPUs (AMD EPYC).", "HSE06+SOC single point with band energies (11 atoms, 24 k-points, bands at 1 k-point): 62 s on 16 vCPUs (AMD EPYC).", "Together these used 27 vCPU-minutes."]}}